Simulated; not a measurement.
{"formula": "K2NaVF6", "space_group": "R-3m", "property": "electronic permittivity and Born charges", "method": {"name": "HSE06 perturbation theory, with the ions held, on the structure from r²SCAN+U (U = 1 eV on V), in its magnetic order", "program": "dft", "known_error": "In our tests of HSE06 on 15 magnetic insulators, beside four in which it gave no value or didn't finish, the electronic permittivity was typically 6% from the measured one, and no crystal's mean error was much over 10%, except in two compounds of Eu, whose values were 20 and 51% too high."}, "notes": ["The indices and the reflectance, at normal incidence, hold well below the gap and above the vibrations, and the polarisability is by Clausius and Mossotti's relation. A single permittivity is a mean over directions, and the single index and the reflectance follow from the mean electronic permittivity. The principal indices are listed lowest first, and the birefringence is their spread.", "Tensors have x along a and y in the plane of a and b, and a Born tensor is that of the atom at its site's listed position, with a row for each direction of the field.", "The remaining notes are on the crystal's structure and ground state.", "In our tests on five chlorides and bromides, the gap in r²SCAN with a U was up to 1.5 eV too narrow. We have tested no fluoride, whose gap may be several eV too narrow.", "r²SCAN+U can choose the wrong magnetic order, or give one to a crystal that really has none.", "With a U, an order of the d orbitals can distort a crystal far more than it really does."], "caution": "Some of these results are doubtful; see the notes after them.", "values": {"electronic_permittivity": 2.04, "refractive_index": 1.43, "principal_refractive_indices": [1.425, 1.429, 1.429], "birefringence": 0.003, "reflectance_below_the_gap": 0.031, "electronic_polarisability_Å3_per_formula_unit": 8.76, "electronic_permittivity_tensor": [[2.04, 0, 0], [0, 2.04, 0], [0, 0, 2.03]], "born_charges_e": [{"site": "K", "mean": 1.18, "tensor": [[1.18, 0, 0], [0, 1.18, 0], [0, 0, 1.17]]}, {"site": "Na", "mean": 1.15, "tensor": [[1.15, 0, 0], [0, 1.15, 0], [0, 0, 1.16]]}, {"site": "V", "mean": 3.0, "tensor": [[2.98, 0, 0], [0, 2.98, 0], [0, 0, 3.04]]}, {"site": "F", "mean": -1.09, "tensor": [[-1.22, 0.24, -0.3], [0.24, -0.94, 0.17], [-0.31, 0.18, -1.09]]}]}, "structure": {"cell": {"a": 5.854, "c": 14.425}, "sites": [["K", "6c", 0, 0, 0.2488], ["Na", "3a", 0, 0, 0], ["V", "3b", 0, 0, 0.5], ["F", "18h", 0.1559, 0.8441, 0.5778]], "relaxed_in": "r²SCAN+U (U = 1 eV on V)", "starting_structure": "a calculated one from the Materials Project"}, "ground_state": {"method": "r²SCAN+U", "program": "dft", "energy_above_hull_meV_per_atom": 0, "magnetic_order": "ferromagnetic", "kind_of_order_is_decided_in_this_method": false}, "notes_on_the_results": {"notes": ["The structure's stability wasn't tested in HSE06. In r²SCAN+U a vibration at Γ is imaginary, at 40i cm⁻¹.", "The remaining notes are on the crystal's structure and ground state.", "The crystal's structure is within 0.1 Å of space group Fm-3m.", "The crystal's relaxation began in space group Fm-3m with 10 atoms in the primitive cell, and didn't keep that symmetry.", "The magnetic order is undecided, since the lowest states are too close to rank with confidence.", "The gap depends on the order: in r²SCAN+U and on the same k-points, another state, with opposed spins and no net moment, has a gap that is 0.08 eV wider."]}, "run_times": {"this_property": ["HSE06 single point (10 atoms, 3×3×3 k-mesh, spin-polarised): 24 s on 16 vCPUs (AMD EPYC).", "HSE06 DFPT permittivity and Born charges with their ground state (10 atoms, 3×3×3 k-mesh, further k-points of its own for the field's response, spin-polarised): 1.7 min on 16 vCPUs (AMD EPYC).", "Together these used 33 vCPU-minutes."]}}